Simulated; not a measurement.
{"formula": "MoN", "space_group": "P6_3mc", "property": "the elastic constants, and the bulk, shear and Young's moduli, in a hybrid", "method": {"name": "small strains in a hybrid, starting from the crystal as relaxed in B3LYP", "program": "dft", "run_in": "B3LYP", "as_run": ["There are no elastic constants in B3LYP. A strained cell's energy doesn't fit a stress that is linear in the strain, as happens near an instability. That was in r²SCAN at B3LYP's lattice, where the cells are first relaxed, so none was run in B3LYP."], "in_general": "The crystal is strained slightly along each independent direction, in the hybrid that relaxed it and its own magnetic order. Each cell's atoms are relaxed on a coarse k-mesh, and r²SCAN's change of stress on a fine one corrects for that, except in a magnetic or correlated insulator, or where a strain nearly closes r²SCAN's gap. The moduli are Hill's means at 0 K. The DFT code relaxes the crystal and each strained cell's atoms, and gives the stresses. Our own scripts combine them and fit the constants."}, "structure": {"cell": {"a": 5.783, "c": 5.651}, "sites": [["Mo", "2a", 0, 0, 0], ["Mo", "6c", 0.484, 0.516, 0.0057], ["N", "2b", "1/3", "2/3", 0.7295], ["N", "6c", 0.1666, 0.8334, 0.2617]], "relaxed_in": "B3LYP", "starting_structure": "a measured one from the Crystallography Open Database"}, "values": {"bulk_modulus_in_GPa": null, "shear_modulus_in_GPa": null, "Young's_modulus_in_GPa": null}, "notes_on_the_results": {"notes": ["There are no elastic constants in B3LYP. A strained cell's energy doesn't fit a stress that is linear in the strain, as happens near an instability. That was in r²SCAN at B3LYP's lattice, where the cells are first relaxed, so none was run in B3LYP."]}, "run_times": {"this_calculation": ["r²SCAN relaxation in a fixed cell for the elastic constants, 5 runs (16 atoms, 10×10×10 k-mesh): from 38 s (5 steps) to 5.1 min (14 steps) on 16 vCPUs (AMD EPYC), summing to 12 min."]}}